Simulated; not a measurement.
{"material": "amorphous SiO₂/largely crystalline HfO₂ with an oxide layer of 75% B and 25% Li", "family": "dipole layers between amorphous silica and largely crystalline hafnia", "design": {"dopant": "Li", "codopant": "B", "share": 75}, "added_cations_1e14_per_cm2": {"B": 5.44, "Li": 1.81}, "method": "Learned potentials made this structure. NEP89 quenched the two films, and PET-MAD relaxed them, and then, with every mass set to 25 u, melted the middle of the stack at 5000 K, held it at 3200 K for 4.5 ps, cooled it to 1400 K in 9 ps and then to 100 K, and relaxed it. r²SCAN at 500 eV (PAW, Γ point, dipole correction) then relaxed it for up to 12 steps, towards 0.12 eV/Å. Atoms tagged 0 stayed where the potentials put them, and those tagged 2 moved as one body. The undoped stacks' and crystalline oxides' values were calculated beforehand in the DFT code, with the same PAW files. A threshold shift is the vacuum step of a blank, which is the same stack with a layer of HfO₂, less this stack's.", "check_against_measurements": "This method missed its check: for six elements, differences between mean shifts were 0.32 V off, where 0.25 was allowed and predicting no change gives 0.44. That supports a large change's direction, and not its size. The other quantities are unchecked. No measured shift was compared for B. No measured shift was compared for Li.", "limits": "There is no silicon channel, gate metal or fixed charge, and the layer was put at the interface by hand. The potentials have no explicit long-range electrostatics. PET-MAD's energies favour large dipoles more than r²SCAN's do, so it probably exaggerates differences between layers. The slab's free faces can set its gap. The melt's height is fixed by an assumed volume for each oxide, which the added thickness mostly repeats.", "note": "This is one small glass. Its step scatters from glass to glass by 0.6 to 1.2 V, depending on the layer, so only the mean of many is a prediction. A state's shares are as the DFT code divides it among the atoms, and another division would give other shares.", "zero_of_the_shifts": "The blank only adds HfO₂ to HfO₂, which should shift nothing, yet its vacuum step lies 0.26 ± 0.05 V from that of the stack with no layer, for an unknown cause. So the zero of these shifts is unsure by about that much, and those from the blank were mostly more negative than the measured ones.", "threshold_shift_of_all_cells_V": {"mean": -0.619, "standard_error": 0.096, "cells": 128, "mean_from_the_stack_with_no_layer": -0.355}, "r2SCAN": {"vacuum_step_hafnia_less_silica_eV": -0.204, "slab_gap_eV": 4.539, "highest_filled_state_shares": {"O": 0.95, "Si": 0.0, "Hf": 0.05, "B": 0.0, "Li": 0.0}, "lowest_empty_state_shares": {"O": 0.39, "Si": 0.0, "Hf": 0.61, "B": 0.0, "Li": 0.0}, "threshold_shift_V": -1.086, "largest_force_left_eV_per_angstrom": 0.1, "dopants": {"B": {"effective_coordination_number": 3.07, "oxygen_bond_angstrom": 1.381, "share_of_its_oxygens_on_Si": 0.35, "share_of_its_oxygens_on_Hf": 0.53}, "Li": {"effective_coordination_number": 2.84, "oxygen_bond_angstrom": 1.918, "share_of_its_oxygens_on_Si": 0.33, "share_of_its_oxygens_on_Hf": 0.67}}, "Si_O_Si_bridges": 44, "oxygens_on_one_Si": 8, "O_O_bonds": 0}, "structure_from_the_learned_potentials": {"cell_angstrom": [10.5, 10.5, 28.0], "elements": "O O O Si O Si Si Si Si O O O Si O O Si O O Si O Si O O Si O Si O Si O Si O O O O O Si O O Si O Si O O O O O O Si O O O O O O O Si O Si Si Si Si O Si O O O O O Si O O O O Hf O Hf Hf O O O O O O O O O Hf Hf O O O Hf O Hf O O O O Hf O Hf O O O Hf O Hf Hf O O O O Hf Hf Hf O Hf Hf O Hf O O O Hf Hf Hf O O O Hf O Hf O O O O O O O O Hf O O O B Li B O O B O B Li O B O O O B O O O", "tags": "101001111001011111000011000010001111110101010010000100011110101101010100221221221222211121211122222122112111212212211112111122121221112121111222111111111111111111", "positions_angstrom": [[2.833, 5.524, 10.169], [8.64, 5.703, 7.488], [1.978, 9.753, 9.133], [5.654, 4.928, 6.678], [6.681, 10.021, 8.788], [5.399, 0.428, 8.677], [0.491, 2.521, 10.678], [2.841, 6.919, 11.031], [1.664, 4.867, 9.225], [6.353, 4.644, 8.125], [8.553, 8.902, 7.37], [0.77, 2.385, 12.317], [1.719, 0.686, 8.469], [8.442, 4.019, 12.582], [7.094, 5.885, 11.633], [8.93, 0.601, 11.069], [4.346, 9.764, 8.241], [10.038, 0.151, 12.186], [2.967, 1.622, 5.9], [2.766, 3.223, 5.589], [8.082, 9.222, 8.867], [2.188, 3.916, 7.958], [7.741, 7.836, 9.73], [0.767, 0.853, 13.039], [8.873, 7.211, 5.341], [7.969, 4.474, 8.335], [9.904, 9.843, 5.329], [2.728, 4.519, 6.542], [0.217, 5.339, 14.302], [0.227, 0.651, 5.87], [0.451, 7.987, 6.71], [4.494, 1.259, 5.406], [5.114, 1.104, 10.121], [9.08, 10.048, 9.834], [8.278, 4.416, 9.889], [3.228, 8.777, 8.849], [1.464, 1.647, 9.744], [4.537, 7.013, 14.816], [8.563, 2.838, 5.947], [3.548, 0.982, 15.012], [8.208, 5.837, 5.917], [6.291, 3.18, 11.307], [2.876, 1.287, 7.494], [4.925, 1.211, 12.691], [8.455, 3.114, 7.561], [5.592, 3.574, 5.813], [1.291, 7.349, 11.194], [9.53, 8.482, 6.156], [0.432, 0.506, 7.485], [6.58, 5.996, 5.87], [1.726, 0.815, 5.208], [3.679, 8.052, 10.219], [4.114, 5.325, 6.804], [0.811, 6.047, 8.497], [7.326, 1.817, 5.532], [7.962, 7.284, 11.233], [2.291, 0.351, 12.76], [3.763, 0.375, 13.534], [3.582, 7.838, 13.814], [1.43, 6.865, 7.245], [5.927, 1.563, 11.461], [1.761, 5.754, 6.094], [7.507, 4.259, 11.29], [0.695, 4.054, 10.241], [8.563, 4.352, 5.261], [4.224, 9.299, 13.53], [5.712, 1.647, 7.645], [3.504, 6.871, 12.494], [5.797, 2.002, 6.074], [7.553, 8.378, 12.367], [2.737, 7.598, 7.875], [9.898, 2.016, 5.566], [8.335, 3.024, 20.979], [9.809, 10.023, 22.363], [0.434, 0.742, 14.605], [9.811, 3.023, 22.364], [1.972, 8.272, 21.26], [7.057, 8.294, 19.264], [0.605, 4.771, 22.731], [3.085, 6.522, 20.976], [8.714, 4.595, 15.366], [5.806, 6.524, 20.782], [8.664, 1.274, 22.792], [3.413, 4.773, 22.79], [8.333, 6.526, 20.98], [5.825, 5.069, 14.389], [5.716, 3.21, 18.65], [8.474, 8.551, 16.347], [0.604, 8.273, 22.734], [2.12, 6.463, 17.329], [5.805, 10.023, 20.782], [5.726, 9.8, 18.622], [1.803, 4.635, 19.136], [0.547, 6.597, 18.494], [0.558, 3.022, 20.776], [5.853, 1.272, 22.739], [3.087, 3.023, 20.975], [8.664, 8.275, 22.792], [4.559, 3.022, 22.366], [1.629, 8.37, 19.145], [7.222, 1.274, 21.267], [3.412, 1.274, 22.789], [2.106, 8.098, 14.455], [1.689, 1.253, 19.032], [7.224, 4.774, 21.266], [4.086, 0.07, 17.869], [6.04, 6.654, 18.625], [0.404, 10.008, 18.629], [0.556, 10.022, 20.777], [4.698, 5.076, 18.401], [0.556, 6.523, 20.777], [8.665, 4.776, 22.791], [7.644, 5.36, 13.927], [7.22, 8.274, 21.269], [1.974, 4.771, 21.26], [4.107, 2.745, 17.654], [2.997, 4.645, 17.355], [2.902, 1.273, 16.901], [9.492, 2.925, 17.272], [4.556, 10.022, 22.367], [1.293, 10.4, 16.745], [7.103, 4.776, 19.127], [0.077, 7.992, 13.154], [8.431, 4.729, 17.473], [1.973, 1.273, 21.26], [9.809, 6.523, 22.363], [9.825, 8.317, 17.992], [5.853, 4.772, 22.736], [10.05, 5.971, 16.615], [4.556, 6.522, 22.366], [5.808, 3.022, 20.782], [8.223, 1.325, 17.534], [7.443, 6.652, 17.123], [8.13, 7.224, 14.411], [3.411, 8.273, 22.788], [7.176, 9.93, 17.191], [0.604, 1.274, 22.731], [6.721, 1.289, 19.053], [4.771, 8.049, 18.136], [9.565, 1.057, 18.971], [0.463, 2.996, 18.66], [3.084, 10.023, 20.976], [8.333, 10.024, 20.979], [5.852, 8.273, 22.741], [7.807, 8.43, 13.736], [2.996, 8.124, 17.722], [0.214, 10.331, 15.722], [7.033, 3.065, 17.165], [1.692, 3.057, 17.008], [0.771, 8.266, 14.291], [7.775, 9.454, 14.57], [0.163, 7.394, 11.94], [10.398, 3.952, 13.181], [0.016, 8.879, 15.288], [10.009, 5.345, 15.385], [9.468, 0.031, 16.463], [9.455, 2.039, 10.499], [9.826, 4.891, 18.883], [4.68, 5.626, 14.919], [3.784, 4.874, 15.545], [9.514, 6.855, 11.41], [7.388, 0.807, 11.552]]}, "structure_after_r2SCAN": {"cell_angstrom": [10.5, 10.5, 28.0], "elements": "O O O Si O Si Si Si Si O O O Si O O Si O O Si O Si O O Si O Si O Si O Si O O O O O Si O O Si O Si O O O O O O Si O O O O O O O Si O Si Si Si Si O Si O O O O O Si O O O O Hf O Hf Hf O O O O O O O O O Hf Hf O O O Hf O Hf O O O O Hf O Hf O O O Hf O Hf Hf O O O O Hf Hf Hf O Hf Hf O Hf O O O Hf Hf Hf O O O Hf O Hf O O O O O O O O Hf O O O B Li B O O B O B Li O B O O O B O O O", "tags": "101001111001011111000011000010001111110101010010000100011110101101010100221221221222211121211122222122112111212212211112111122121221112121111222111111111111111111", "positions_angstrom": [[2.926, 5.5, 10.085], [8.64, 5.703, 7.488], [1.998, 9.756, 9.134], [5.654, 4.928, 6.678], [6.681, 10.021, 8.788], [5.406, 0.433, 8.674], [0.53, 2.54, 10.665], [2.948, 6.886, 10.954], [1.689, 4.877, 9.215], [6.353, 4.644, 8.125], [8.553, 8.902, 7.37], [0.842, 2.387, 12.286], [1.719, 0.686, 8.469], [8.54, 4.025, 12.539], [7.194, 5.912, 11.626], [8.99, 0.612, 11.031], [4.349, 9.784, 8.211], [10.13, 0.16, 12.108], [2.967, 1.622, 5.9], [2.766, 3.223, 5.589], [8.082, 9.222, 8.867], [2.188, 3.916, 7.958], [7.758, 7.817, 9.682], [0.883, 0.835, 12.948], [8.873, 7.211, 5.341], [7.969, 4.474, 8.335], [9.904, 9.843, 5.329], [2.728, 4.519, 6.542], [0.464, 5.447, 14.118], [0.227, 0.651, 5.87], [0.451, 7.987, 6.71], [4.494, 1.259, 5.406], [5.15, 1.138, 10.102], [9.102, 10.05, 9.802], [8.323, 4.432, 9.872], [3.248, 8.785, 8.828], [1.495, 1.663, 9.729], [4.71, 7.004, 14.677], [8.563, 2.838, 5.947], [3.658, 0.925, 14.904], [8.208, 5.837, 5.917], [6.353, 3.206, 11.284], [2.876, 1.287, 7.494], [5.016, 1.231, 12.65], [8.455, 3.114, 7.561], [5.592, 3.574, 5.813], [1.398, 7.305, 11.1], [9.53, 8.482, 6.156], [0.432, 0.506, 7.485], [6.58, 5.996, 5.87], [1.726, 0.815, 5.208], [3.76, 8.051, 10.165], [4.114, 5.325, 6.804], [0.811, 6.047, 8.497], [7.326, 1.817, 5.532], [8.054, 7.3, 11.182], [2.401, 0.346, 12.623], [3.86, 0.345, 13.428], [3.732, 7.81, 13.685], [1.43, 6.865, 7.245], [5.997, 1.588, 11.422], [1.761, 5.754, 6.094], [7.575, 4.274, 11.28], [0.737, 4.077, 10.25], [8.563, 4.352, 5.261], [4.341, 9.277, 13.368], [5.712, 1.647, 7.645], [3.648, 6.806, 12.392], [5.797, 2.002, 6.074], [7.694, 8.451, 12.265], [2.737, 7.598, 7.875], [9.898, 2.016, 5.566], [8.593, 3.03, 20.776], [10.067, 10.029, 22.161], [0.6, 0.702, 14.511], [10.068, 3.029, 22.161], [2.229, 8.278, 21.058], [7.313, 8.289, 19.054], [0.863, 4.777, 22.528], [3.342, 6.528, 20.773], [8.993, 4.628, 15.189], [6.064, 6.53, 20.579], [8.922, 1.28, 22.589], [3.67, 4.779, 22.587], [8.591, 6.532, 20.777], [5.98, 5.034, 14.333], [5.96, 3.219, 18.442], [8.688, 8.536, 16.23], [0.862, 8.279, 22.531], [2.383, 6.472, 17.154], [6.062, 10.029, 20.58], [5.977, 9.8, 18.444], [2.053, 4.639, 18.935], [0.82, 6.608, 18.315], [0.816, 3.028, 20.573], [6.111, 1.278, 22.536], [3.345, 3.029, 20.772], [8.922, 8.281, 22.59], [4.816, 3.028, 22.163], [1.869, 8.385, 18.941], [7.48, 1.28, 21.065], [3.669, 1.28, 22.586], [2.253, 8.058, 14.301], [1.943, 1.25, 18.817], [7.481, 4.78, 21.063], [4.331, 0.074, 17.733], [6.272, 6.663, 18.428], [0.603, 10.001, 18.449], [0.813, 10.028, 20.574], [4.959, 5.08, 18.137], [0.814, 6.529, 20.574], [8.923, 4.782, 22.588], [7.78, 5.397, 13.882], [7.478, 8.28, 21.066], [2.232, 4.777, 21.058], [4.346, 2.751, 17.457], [3.224, 4.634, 17.163], [3.104, 1.261, 16.815], [9.73, 2.937, 17.073], [4.813, 10.028, 22.164], [1.549, 10.325, 16.592], [7.352, 4.784, 18.924], [0.194, 8.017, 13.029], [8.688, 4.732, 17.301], [2.23, 1.279, 21.057], [10.067, 6.529, 22.16], [10.032, 8.301, 17.864], [6.111, 4.778, 22.533], [10.299, 6.023, 16.443], [4.814, 6.528, 22.163], [6.066, 3.028, 20.579], [8.464, 1.342, 17.367], [7.674, 6.645, 16.911], [8.266, 7.269, 14.274], [3.669, 8.279, 22.585], [7.41, 9.95, 17.01], [0.862, 1.28, 22.528], [6.975, 1.306, 18.857], [5.017, 8.062, 17.943], [9.815, 1.115, 18.809], [0.69, 2.999, 18.47], [3.341, 10.029, 20.774], [8.591, 10.03, 20.777], [6.11, 8.279, 22.538], [7.998, 8.5, 13.625], [3.232, 8.162, 17.517], [0.445, 10.28, 15.623], [7.275, 3.08, 16.961], [1.908, 3.055, 16.826], [0.922, 8.235, 14.159], [8.054, 9.528, 14.443], [0.266, 7.388, 11.833], [10.498, 3.931, 13.198], [0.204, 8.834, 15.182], [10.264, 5.423, 15.206], [9.739, -0.004, 16.407], [9.501, 2.057, 10.46], [10.077, 4.892, 18.696], [4.8, 5.609, 14.764], [3.844, 4.86, 15.287], [9.609, 6.872, 11.299], [7.451, 0.831, 11.502]]}, "run_times": ["melt and quench of 2 cells with the learned potential PET-MAD, 64 runs (162 atoms): 2,270 to 5,914 s each on 4 vCPUs (AMD EPYC, Intel Xeon).", "r²SCAN relaxation, 128 runs (162 atoms): 100 to 643 s each on 16 vCPUs (AMD EPYC, Intel Xeon).", "HSE06 single point, 4 runs (162 atoms): 391 to 588 s each on 16 vCPUs (AMD EPYC)."]}